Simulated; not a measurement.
{"formula": "Rb4Ag2BiSb", "space_group": "Amm2", "property": "refractive index and optical absorption", "method": {"name": "r²SCAN+rVV10 by independent particles, moved to HSE06's gap, without excitons, local fields, phonons or spin–orbit coupling", "program": "dft", "known_error": "In our tests on 54 crystals with direct gaps over 1.2 eV, it missed the refractive index measured below the gap by 3% on average, while Abbe numbers were about a quarter too high, and absorption near the edge was often only half the measured."}, "notes": ["If p, d or f levels of Bi and Sb form a band edge, spin–orbit coupling mixes them, which can brighten a weak or forbidden transition, though not one that parity forbids, and can shrink the spread between polarisations.", "The onsets share the error of HSE06's gap. In our tests on 56 compounds of Tl, Pb or Bi, HSE06 without spin–orbit coupling missed the measured gap by 0.5 eV on average, and was usually too wide.", "The remaining notes are on the crystal's structure and ground state.", "The gap in r²SCAN+rVV10 is typically 20 to 30% too narrow, by our tests.", "With spin–orbit coupling a gap in r²SCAN+rVV10 is usually too narrow, so it needn't be nearer the real one than the gap without."], "caution": "Some of these results are doubtful; see the notes after them.", "structure": {"cell": {"a": 6.504, "b": 10.967, "c": 8.444}, "sites": [["Rb", "4d", 0, 0.1683, 0], ["Rb", "4e", 0.5, 0.1722, 0.304], ["Ag", "4c", 0.2562, 0, 0.6583], ["Bi", "2a", 0, 0, 0.3964], ["Sb", "2b", 0.5, 0, 0.9164]], "relaxed_in": "r²SCAN+rVV10", "starting_structure": "a calculated one from the Open Quantum Materials Database"}, "values": {"refractive_index_at_long_wavelengths": 2.68, "electronic_permittivity": 7.16, "refractive_index_at_589_nm": 3.69, "refractive_index_at_589_nm_by_polarisation": {"along a": 3.77, "along b": 3.11, "along c": 4.11}, "birefringence_at_long_wavelengths": 0.47, "birefringence_at_589_nm": 1.009, "abbe_number": null, "onset_of_direct_absorption_at_1_per_μm_eV": 2.1, "onset_above_band_gap_eV": 0.5, "onset_of_direct_absorption_at_10_per_μm_eV": 2.28, "direct_absorption_at_589_nm_per_μm": 1.0, "efficiency_of_an_ideal_solar_cell_0.5_μm_thick_by_direct_absorption_percent": 18.1}, "ground_state": {"method": "r²SCAN+rVV10", "program": "dft", "energy_above_hull_meV_per_atom": 0, "magnetic_order": "none"}, "notes_on_the_results": {"notes": ["Every transition is moved up by 0.24 eV, which makes the least direct gap 1.67 eV, as in HSE06. The band gap in HSE06 is 1.60 eV, and without phonons nothing is absorbed between the two.", "The transition across r²SCAN+rVV10's least direct gap, at Γ, is weak: its Kane energy 2|p|²/m is 0.02 eV, as a mean over polarisations (0.00 along a, 0.05 along b and 0.00 along c). The first transition at that point whose mean Kane energy is 1 eV or more lies 0.46 eV higher.", "Direct absorption that is under 1 per μm, but can still matter in a thick piece, begins at the least direct gap of 1.67 eV.", "Some polarisation reaches 1 per μm at 1.83 eV, and at 2.13 eV all of them do, a spread of 0.30 eV. By axis, it is first reached at 2.13 eV along a, 1.83 eV along b and 2.10 eV along c.", "Up to 9 eV, the mean ε₂, smoothed by 0.1 eV, has peaks of 15 at 2.9 eV and 7.3 at 4.4 eV.", "Light of 589 nm lies above the direct gap, so the index there is the real part of a complex one, which we haven't tested and which can change fast with the wavelength. The mean index rises by 0.7398 from 656 to 486 nm, for an Abbe number of 3.7, which doesn't count, since the crystal absorbs at or near those wavelengths.", "Sunlight (AM1.5G) offers 25.3 mA/cm² above the band gap of 1.60 eV, of which a film 500 nm thick on a mirror, with no reflection at its front, absorbs 15.2 by direct transitions. With only the radiative loss of a perfect absorber with that gap, a film's efficiency would be 18.1%.", "Spin–orbit coupling, which is left out, narrows the least direct gap by 0.17 eV, and may move the onsets by as much. The absorption at 589 nm could then be much stronger."]}, "run_times": {"this_property": ["HSE06 single point with band energies (8 atoms, 60 k-points, bands at 4 k-points): 23 s on 16 vCPUs (AMD EPYC).", "r²SCAN+rVV10 single point with independent-particle optics (8 atoms, 72 k-points, 36-point k-mesh for the optics, 104 bands, k·p interpolation between the k-points): 36 s on 4 vCPUs (AMD EPYC).", "r²SCAN+rVV10 single point with independent-particle optics (8 atoms, 72 k-points, 1 k-point for the optics, 15 empty bands): 23 s on 4 vCPUs (AMD EPYC).", "Together these used 10 vCPU-minutes."]}}